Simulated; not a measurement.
{"material": "HfRh on Ge(110)", "family": "metallic compounds on silicon and germanium", "design": {"semiconductor": "Ge", "face": "(110)", "contact": "HfRh"}, "name": "HfRh on Ge(110)", "semiconductor": "Ge", "semiconductor_face": "(110)", "contact": "HfRh", "contact_structure": "relaxed from COD 1522742", "contact_space_group": "Pm-3m", "spin": "none, so any magnetic order is left out", "terminating_element": null, "segregated_element": null, "method": "Periodic cells of alternating semiconductor and contact, each with two interfaces and its own orientation of the contact, which takes the strain. The learned potential PET-MAD chose each cell's endings and arrangement. Our DFT code then relaxed all but the semiconductor's middle in r²SCAN (PAW, 480 eV). A barrier joins r²SCAN's Fermi level to the bulk's HSE06 band edges through the electrostatic potential in that middle, with spin–orbit coupling in the valence edge. It and the interface energy are means of the cell's two interfaces. The interface energy is against the bulk semiconductor and the strained contact, whose strain energy is the learned potential's, at the chemical potentials given, which are in the middle of any range that is left free, and against the pure element for any added atoms. That with no reservoir has each cell at the potentials that favour it least, of those that the two crystals allow. A relaxation has settled once its forces are under 0.12 eV/Å and the next step promises under 0.03 eV, or once they are under 0.35 eV/Å and two steps have gained under 0.03 eV.", "check_against_measurements": {"summary": "This method failed its comparison with measurements on such contacts. Against published barriers of 12 compound contacts on Si and Ge, half of them sputtered nitrides and most with one reading, it was 0.30 eV off (root mean square). The difference between two contacts was 0.36 eV off, which is worse than the 0.26 eV of predicting none, and had the right sign in only 7 of 18 pairs that differ by 0.2 eV or more. Three of the nitrides, including the worst miss, had an amorphous layer at the interface, which the calculation lacks, but it fails without them too. SiGe and interface energies are unchecked. So these values are this method's, and aren't known to be a real contact's.", "properties": {}}, "known_limit": "In the comparison with measurements, six of the seven contacts on Ge whose electron barriers were calculated under 0.35 eV measure 0.49 to 0.60 eV. So a low calculated electron barrier on Ge, or a high one for holes, is probably not a real contact's.", "notes": ["every interface is clean and at 0 K; the search lets the outer 3 to 4 Å of each crystal mix, which for a reactive metal can take up most or all of the contact, as that may be only 11 Å thick", "the search is short and can miss the lowest arrangement, and the barriers have no image lowering or band bending", "the k-mesh is shifted to leave out the zone's centre, so states at a band's very edge aren't sampled; a negative barrier means that the Fermi level lies in the band, and its size is rough", "VASP supplied the band edges' small steps from the k-mesh to the true extrema, and the spin–orbit shift"], "caution": "Some of these results are doubtful; see the notes after them.", "electron_barrier_eV": 0.52, "hole_barrier_eV": 0.13, "hse06_band_gap_eV": 0.65, "interface_energy_J_per_m2": 0.27, "interface_energy_with_no_reservoir_J_per_m2": 0.69, "values_are": "means over the cells", "cells_without_a_result": 0, "barrier_standard_error_eV": 0.07, "barrier_standard_error_is": "from these cells' scatter", "chemical_potentials_against_the_elements_eV": {"Ge": 0.0, "Hf": -0.87, "Rh": -0.87}, "cells": [{"contact_face": "(110)", "contact_strains_percent": [0.7, 0.7], "area_angstrom2": 45.6, "formula": "Ge52Hf17Rh17", "electron_barrier_eV": 0.34, "hole_barrier_eV": 0.31, "interface_energy_J_per_m2": 0.25, "rough_electron_barriers_at_the_semiconductors_upper_and_lower_faces_from_the_field_in_its_middle_eV": [0.26, 0.42], "k_mesh": [6, 4, 1], "largest_force_eV_per_angstrom": 0.04, "relaxation_settled": true, "thickest_mixed_layer_angstrom": 1.0, "contact_atoms": 34, "contact_atoms_over_3.6_angstrom_from_the_semiconductors": 19, "structure_from_the_learned_potential": {"lattice_angstrom": [[0.0, 5.676, 0.0], [-8.027, 0.0, 0.0], [-3.035, 0.715, 38.501]], "species": ["Hf", "Hf", "Hf", "Rh", "Rh", "Rh", "Rh", "Rh", "Rh", "Hf", "Hf", "Hf", "Ge", "Ge", "Ge", "Ge", "Ge", "Ge", "Ge", "Ge", "Ge", "Ge", "Ge", "Ge", "Ge", "Ge", "Ge", "Ge", "Ge", "Ge", "Ge", "Ge", "Ge", "Ge", "Ge", "Ge", "Ge", "Ge", "Ge", "Ge", "Ge", "Ge", "Ge", "Ge", "Ge", "Ge", "Ge", "Ge", "Ge", "Ge", "Ge", "Ge", "Ge", "Ge", "Ge", "Ge", "Ge", "Ge", "Ge", "Ge", "Ge", "Ge", "Hf", "Hf", "Rh", "Rh", "Ge", "Ge", "Hf", "Hf", "Hf", "Rh", "Rh", "Rh", "Hf", "Rh", "Hf", "Rh", "Hf", "Rh", "Hf", "Rh", "Hf", "Rh", "Hf", "Rh"], "cartesian_positions_angstrom": [[-7.01, 0.703, -16.612], [-1.652, 4.46, -16.55], [-4.342, 2.622, -16.545], [-7.022, 3.546, -16.527], [-1.691, 1.595, -16.519], [-4.315, 5.486, -16.512], [-2.998, 3.547, -14.52], [-0.379, 5.506, -14.479], [-5.628, 1.588, -14.478], [-0.276, 2.509, -14.202], [-5.724, 4.577, -14.204], [-3.0, 0.708, -14.114], [-0.043, 4.432, -12.203], [-5.962, 2.667, -12.199], [-2.066, 2.732, -12.101], [-3.937, 4.372, -12.102], [-6.013, 1.418, -10.074], [-0.002, 5.676, -10.074], [-2.011, 1.42, -10.012], [-4.003, 5.676, -10.009], [-6.023, 2.832, -8.047], [0.005, 4.264, -8.047], [-2.0, 2.844, -8.019], [-4.016, 4.25, -8.018], [-6.02, 1.419, -6.02], [-2.007, 1.419, -6.02], [-4.013, 0.0, -6.02], [0.0, 0.0, -6.02], [-4.013, 4.257, -4.013], [0.0, 4.257, -4.013], [-2.007, 2.838, -4.013], [-6.02, 2.838, -4.013], [-2.007, 1.419, -2.007], [-6.02, 1.419, -2.007], [0.0, 0.0, -2.007], [-4.013, 0.0, -2.007], [0.0, 4.257, 0.0], [-4.013, 4.257, 0.0], [-6.02, 2.838, 0.0], [-2.007, 2.838, 0.0], [-6.02, 1.419, 2.007], [-2.007, 1.419, 2.007], [-4.013, 0.0, 2.007], [0.0, 0.0, 2.007], [-4.013, 4.257, 4.013], [0.0, 4.257, 4.013], [-2.007, 2.838, 4.013], [-6.02, 2.838, 4.013], [-2.007, 1.419, 6.02], [-6.02, 1.419, 6.02], [0.0, 0.0, 6.02], [-4.013, 0.0, 6.02], [-4.027, 4.259, 8.018], [-8.006, 4.264, 8.027], [-2.0, 2.869, 8.01], [-6.02, 2.816, 8.063], [-4.018, 5.689, 10.001], [-0.0, 5.673, 10.029], [-2.006, 1.631, 10.126], [-6.032, 1.568, 10.222], [-4.031, 3.793, 11.754], [-8.03, 3.847, 11.876], [-2.069, 5.545, 12.202], [-6.012, 5.458, 12.401], [-6.019, 2.65, 12.468], [-2.002, 2.681, 12.397], [-8.062, 1.43, 13.253], [-3.995, 1.352, 13.217], [-3.363, 3.461, 14.873], [-0.531, 5.002, 14.917], [-6.0, 1.444, 15.13], [-5.95, 4.264, 15.17], [-3.209, 0.384, 15.335], [-0.834, 2.398, 15.362], [-7.342, 3.262, 17.357], [-7.429, 0.296, 17.315], [-4.693, 5.19, 17.353], [-4.596, 2.421, 17.348], [-1.996, 1.387, 17.41], [-2.015, 4.232, 17.404], [-6.032, 1.405, 19.645], [-6.016, 4.238, 19.669], [-3.348, 3.28, 19.654], [-3.432, 0.376, 19.64], [-0.668, 5.219, 19.656], [-0.602, 2.495, 19.658]]}, "structure_relaxed_in_r2scan": {"lattice_angstrom": [[0.0, 5.676, 0.0], [-8.027, 0.0, 0.0], [-2.998, 0.683, 38.491]], "species": ["Hf", "Hf", "Hf", "Rh", "Rh", "Rh", "Rh", "Rh", "Rh", "Hf", "Hf", "Hf", "Ge", "Ge", "Ge", "Ge", "Ge", "Ge", "Ge", "Ge", "Ge", "Ge", "Ge", "Ge", "Ge", "Ge", "Ge", "Ge", "Ge", "Ge", "Ge", "Ge", "Ge", "Ge", "Ge", "Ge", "Ge", "Ge", "Ge", "Ge", "Ge", "Ge", "Ge", "Ge", "Ge", "Ge", "Ge", "Ge", "Ge", "Ge", "Ge", "Ge", "Ge", "Ge", "Ge", "Ge", "Ge", "Ge", "Ge", "Ge", "Ge", "Ge", "Hf", "Hf", "Rh", "Rh", "Ge", "Ge", "Hf", "Hf", "Hf", "Rh", "Rh", "Rh", "Hf", "Rh", "Hf", "Rh", "Hf", "Rh", "Hf", "Rh", "Hf", "Rh", "Hf", "Rh"], "cartesian_positions_angstrom": [[-7.021, 0.712, -16.576], [-1.675, 4.474, -16.565], [-4.347, 2.604, -16.566], [-7.023, 3.567, -16.546], [-1.651, 1.594, -16.57], [-4.36, 5.472, -16.565], [-3.012, 3.542, -14.59], [-0.453, 5.524, -14.486], [-5.557, 1.554, -14.485], [-0.279, 2.465, -14.207], [-5.74, 4.62, -14.209], [-3.004, 0.697, -14.133], [-0.092, 4.415, -12.223], [-5.928, 2.679, -12.221], [-2.078, 2.728, -12.097], [-3.946, 4.374, -12.091], [-6.017, 1.433, -10.081], [-0.002, 5.668, -10.086], [-2.01, 1.423, -10.014], [-4.014, 5.674, -10.01], [-6.026, 2.837, -8.044], [0.006, 4.265, -8.048], [-2.002, 2.843, -8.018], [-4.018, 4.256, -8.018], [-6.02, 1.419, -6.02], [-2.007, 1.419, -6.02], [-4.013, 0.0, -6.02], [0.0, 0.0, -6.02], [-4.013, 4.257, -4.013], [0.0, 4.257, -4.013], [-2.007, 2.838, -4.013], [-6.02, 2.838, -4.013], [-2.007, 1.419, -2.007], [-6.02, 1.419, -2.007], [0.0, 0.0, -2.007], [-4.013, 0.0, -2.007], [0.0, 4.257, 0.0], [-4.013, 4.257, 0.0], [-6.02, 2.838, 0.0], [-2.007, 2.838, 0.0], [-6.02, 1.419, 2.007], [-2.007, 1.419, 2.007], [-4.013, 0.0, 2.007], [0.0, 0.0, 2.007], [-4.013, 4.257, 4.013], [0.0, 4.257, 4.013], [-2.007, 2.838, 4.013], [-6.02, 2.838, 4.013], [-2.007, 1.419, 6.02], [-6.02, 1.419, 6.02], [0.0, 0.0, 6.02], [-4.013, 0.0, 6.02], [-4.026, 4.271, 8.027], [-8.013, 4.266, 8.034], [-2.008, 2.866, 8.003], [-6.021, 2.835, 8.041], [-4.036, 5.715, 9.999], [0.012, 5.678, 10.03], [-1.981, 1.57, 10.071], [-6.046, 1.578, 10.171], [-4.022, 3.771, 11.787], [-8.038, 3.904, 11.969], [-2.126, 5.522, 12.247], [-5.95, 5.451, 12.419], [-6.042, 2.622, 12.419], [-1.973, 2.635, 12.278], [-8.081, 1.438, 13.255], [-3.996, 1.392, 13.207], [-3.38, 3.517, 14.812], [-0.503, 5.01, 14.916], [-6.034, 1.503, 15.117], [-5.931, 4.275, 15.24], [-3.228, 0.403, 15.321], [-0.889, 2.487, 15.356], [-7.368, 3.295, 17.34], [-7.321, 0.438, 17.406], [-4.672, 5.179, 17.35], [-4.651, 2.364, 17.403], [-1.984, 1.385, 17.35], [-2.037, 4.251, 17.427], [-6.005, 1.395, 19.632], [-6.018, 4.204, 19.662], [-3.327, 3.29, 19.64], [-3.334, 0.467, 19.633], [-0.658, 5.168, 19.634], [-0.659, 2.322, 19.646]]}}, {"contact_face": "(100)", "contact_strains_percent": [6.8, 0.7], "area_angstrom2": 68.3, "formula": "Ge78Hf24Rh30", "electron_barrier_eV": 0.69, "hole_barrier_eV": -0.04, "interface_energy_J_per_m2": 0.12, "k_mesh": [4, 4, 1], "largest_force_eV_per_angstrom": 0.098, "relaxation_settled": true, "thickest_mixed_layer_angstrom": 0.0, "contact_atoms": 54, "contact_atoms_over_3.6_angstrom_from_the_semiconductors": 30, "structure_from_the_learned_potential": {"lattice_angstrom": [[4.013, 5.676, 0.0], [-8.027, 5.676, 0.0], [4.01, 0.033, 39.466]], "species": ["Rh", "Rh", "Rh", "Rh", "Rh", "Rh", "Hf", "Hf", "Hf", "Hf", "Hf", "Hf", "Rh", "Rh", "Rh", "Rh", "Rh", "Rh", "Ge", "Ge", "Ge", "Ge", "Ge", "Ge", "Ge", "Ge", "Ge", "Ge", "Ge", "Ge", "Ge", "Ge", "Ge", "Ge", "Ge", "Ge", "Ge", "Ge", "Ge", "Ge", "Ge", "Ge", "Ge", "Ge", "Ge", "Ge", "Ge", "Ge", "Ge", "Ge", "Ge", "Ge", "Ge", "Ge", "Ge", "Ge", "Ge", "Ge", "Ge", "Ge", "Ge", "Ge", "Ge", "Ge", "Ge", "Ge", "Ge", "Ge", "Ge", "Ge", "Ge", "Ge", "Ge", "Ge", "Ge", "Ge", "Ge", "Ge", "Ge", "Ge", "Ge", "Ge", "Ge", "Ge", "Ge", "Ge", "Ge", "Ge", "Ge", "Ge", "Ge", "Ge", "Ge", "Ge", "Ge", "Ge", "Rh", "Rh", "Rh", "Rh", "Rh", "Rh", "Hf", "Hf", "Hf", "Hf", "Hf", "Hf", "Rh", "Rh", "Rh", "Rh", "Rh", "Rh", "Hf", "Hf", "Hf", "Hf", "Hf", "Hf", "Rh", "Rh", "Rh", "Rh", "Rh", "Rh", "Hf", "Hf", "Hf", "Hf", "Hf", "Hf"], "cartesian_positions_angstrom": [[0.019, 7.639, -16.769], [-2.009, 5.016, -16.754], [2.7, 5.846, -16.636], [-4.75, 6.738, -16.643], [0.831, 2.951, -16.52], [-2.734, 9.851, -16.508], [-1.704, 2.594, -15.211], [-2.352, 7.378, -15.193], [-4.256, 4.421, -15.169], [0.34, 5.358, -15.142], [-4.991, 9.218, -14.692], [-6.999, 6.371, -14.669], [-0.072, 7.625, -13.69], [-4.383, 6.555, -13.677], [2.384, 6.196, -13.66], [-1.931, 5.119, -13.666], [-2.175, 9.586, -13.551], [0.167, 3.151, -13.535], [-2.304, 7.388, -12.384], [-5.832, 8.076, -12.315], [0.303, 5.345, -12.36], [-4.178, 10.363, -12.306], [-1.959, 2.674, -12.285], [-4.088, 4.421, -12.258], [-5.976, 7.038, -10.08], [-0.04, 0.067, -10.078], [-1.965, 1.616, -10.002], [-2.088, 6.957, -9.984], [0.081, 5.818, -9.973], [-4.057, 5.487, -9.987], [-5.994, 8.485, -8.071], [-4.035, 9.966, -8.072], [-2.068, 8.49, -8.049], [0.064, 4.279, -8.047], [-1.967, 2.91, -7.969], [-4.05, 4.182, -7.965], [-2.007, 7.095, -6.02], [-6.02, 7.095, -6.02], [2.007, 7.095, -6.02], [-4.013, 5.676, -6.02], [-8.027, 5.676, -6.02], [0.0, 5.676, -6.02], [-4.013, 4.257, -4.013], [-4.013, 9.932, -4.013], [0.0, 4.257, -4.013], [-2.007, 8.514, -4.013], [-6.02, 8.514, -4.013], [-2.007, 2.838, -4.013], [-2.007, 7.095, -2.007], [-6.02, 7.095, -2.007], [2.007, 7.095, -2.007], [-4.013, 5.676, -2.007], [-8.027, 5.676, -2.007], [0.0, 5.676, -2.007], [-4.013, 4.257, 0.0], [-4.013, 9.932, 0.0], [0.0, 4.257, 0.0], [-2.007, 8.514, 0.0], [-6.02, 8.514, 0.0], [-2.007, 2.838, 0.0], [-2.007, 7.095, 2.007], [-6.02, 7.095, 2.007], [2.007, 7.095, 2.007], [-4.013, 5.676, 2.007], [-8.027, 5.676, 2.007], [0.0, 5.676, 2.007], [-4.013, 4.257, 4.013], [-4.013, 9.932, 4.013], [0.0, 4.257, 4.013], [-2.007, 8.514, 4.013], [-6.02, 8.514, 4.013], [-2.007, 2.838, 4.013], [-2.007, 7.095, 6.02], [-6.02, 7.095, 6.02], [2.007, 7.095, 6.02], [-4.013, 5.676, 6.02], [-8.027, 5.676, 6.02], [0.0, 5.676, 6.02], [-0.039, 4.184, 7.969], [2.041, 2.908, 7.971], [-3.956, 9.953, 8.046], [-2.069, 2.814, 8.05], [-4.037, 4.287, 8.072], [-1.986, 8.483, 8.073], [1.926, 6.951, 9.98], [0.079, 0.139, 9.973], [-0.043, 5.482, 9.995], [-5.982, 7.288, 10.002], [-4.058, 5.739, 10.082], [-1.966, 7.029, 10.081], [-0.073, 4.411, 12.265], [-5.968, 8.348, 12.283], [-4.187, 4.679, 12.306], [-1.821, 8.079, 12.312], [-2.299, 1.711, 12.381], [-3.707, 11.019, 12.361], [-3.847, 8.826, 13.54], [-2.184, 3.908, 13.558], [-0.368, 6.558, 13.676], [2.08, 5.117, 13.672], [-0.072, 1.952, 13.686], [-5.642, 6.196, 13.664], [-2.992, 6.374, 14.662], [-4.997, 3.541, 14.692], [-0.252, 4.432, 15.174], [-2.353, 1.704, 15.192], [-3.673, 11.04, 15.147], [-5.725, 8.278, 15.211], [-3.198, 8.632, 16.522], [-2.734, 4.181, 16.522], [-0.746, 6.765, 16.639], [-5.317, 5.87, 16.636], [0.01, 1.984, 16.766], [2.0, 5.026, 16.76], [-5.672, 8.242, 18.254], [-3.028, 6.386, 18.079], [-0.352, 4.434, 18.23], [-3.66, 11.002, 18.207], [-0.949, 9.173, 18.04], [1.662, 7.342, 18.237], [1.966, 5.03, 19.737], [-3.178, 8.7, 19.735], [-0.719, 6.795, 19.732], [0.053, 1.936, 19.732], [-5.366, 5.786, 19.733], [-2.736, 4.127, 19.739], [-5.675, 8.25, 21.215], [-3.032, 6.4, 21.388], [-0.354, 4.441, 21.243], [-3.66, 11.008, 21.26], [-0.944, 9.181, 21.425], [1.663, 7.349, 21.229]]}, "structure_relaxed_in_r2scan": {"lattice_angstrom": [[4.013, 5.676, 0.0], [-8.027, 5.676, 0.0], [4.006, 0.03, 39.461]], "species": ["Rh", "Rh", "Rh", "Rh", "Rh", "Rh", "Hf", "Hf", "Hf", "Hf", "Hf", "Hf", "Rh", "Rh", "Rh", "Rh", "Rh", "Rh", "Ge", "Ge", "Ge", "Ge", "Ge", "Ge", "Ge", "Ge", "Ge", "Ge", "Ge", "Ge", "Ge", "Ge", "Ge", "Ge", "Ge", "Ge", "Ge", "Ge", "Ge", "Ge", "Ge", "Ge", "Ge", "Ge", "Ge", "Ge", "Ge", "Ge", "Ge", "Ge", "Ge", "Ge", "Ge", "Ge", "Ge", "Ge", "Ge", "Ge", "Ge", "Ge", "Ge", "Ge", "Ge", "Ge", "Ge", "Ge", "Ge", "Ge", "Ge", "Ge", "Ge", "Ge", "Ge", "Ge", "Ge", "Ge", "Ge", "Ge", "Ge", "Ge", "Ge", "Ge", "Ge", "Ge", "Ge", "Ge", "Ge", "Ge", "Ge", "Ge", "Ge", "Ge", "Ge", "Ge", "Ge", "Ge", "Rh", "Rh", "Rh", "Rh", "Rh", "Rh", "Hf", "Hf", "Hf", "Hf", "Hf", "Hf", "Rh", "Rh", "Rh", "Rh", "Rh", "Rh", "Hf", "Hf", "Hf", "Hf", "Hf", "Hf", "Rh", "Rh", "Rh", "Rh", "Rh", "Rh", "Hf", "Hf", "Hf", "Hf", "Hf", "Hf"], "cartesian_positions_angstrom": [[-0.04, 7.55, -16.766], [-1.968, 5.089, -16.739], [2.739, 5.867, -16.645], [-4.771, 6.734, -16.646], [0.744, 2.916, -16.572], [-2.626, 9.867, -16.591], [-1.733, 2.61, -15.228], [-2.38, 7.4, -15.145], [-4.214, 4.395, -15.158], [0.374, 5.322, -15.095], [-4.992, 9.208, -14.608], [-6.997, 6.363, -14.673], [-0.07, 7.611, -13.747], [-4.392, 6.515, -13.682], [2.399, 6.224, -13.678], [-1.93, 5.11, -13.714], [-2.125, 9.642, -13.535], [0.13, 3.094, -13.523], [-2.311, 7.424, -12.386], [-5.836, 8.047, -12.319], [0.308, 5.31, -12.357], [-4.172, 10.383, -12.314], [-1.995, 2.655, -12.263], [-4.046, 4.44, -12.221], [-5.984, 7.049, -10.056], [-0.039, 0.05, -10.06], [-1.975, 1.601, -9.988], [-2.08, 6.972, -9.98], [0.08, 5.801, -9.966], [-4.044, 5.507, -9.965], [-6.004, 8.496, -8.049], [-4.028, 9.954, -8.051], [-2.059, 8.491, -8.037], [0.052, 4.278, -8.031], [-1.971, 2.903, -7.962], [-4.047, 4.187, -7.955], [-2.007, 7.095, -6.02], [-6.02, 7.095, -6.02], [2.007, 7.095, -6.02], [-4.013, 5.676, -6.02], [-8.027, 5.676, -6.02], [0.0, 5.676, -6.02], [-4.013, 4.257, -4.013], [-4.013, 9.932, -4.013], [0.0, 4.257, -4.013], [-2.007, 8.514, -4.013], [-6.02, 8.514, -4.013], [-2.007, 2.838, -4.013], [-2.007, 7.095, -2.007], [-6.02, 7.095, -2.007], [2.007, 7.095, -2.007], [-4.013, 5.676, -2.007], [-8.027, 5.676, -2.007], [0.0, 5.676, -2.007], [-4.013, 4.257, 0.0], [-4.013, 9.932, 0.0], [0.0, 4.257, 0.0], [-2.007, 8.514, 0.0], [-6.02, 8.514, 0.0], [-2.007, 2.838, 0.0], [-2.007, 7.095, 2.007], [-6.02, 7.095, 2.007], [2.007, 7.095, 2.007], [-4.013, 5.676, 2.007], [-8.027, 5.676, 2.007], [0.0, 5.676, 2.007], [-4.013, 4.257, 4.013], [-4.013, 9.932, 4.013], [0.0, 4.257, 4.013], [-2.007, 8.514, 4.013], [-6.02, 8.514, 4.013], [-2.007, 2.838, 4.013], [-2.007, 7.095, 6.02], [-6.02, 7.095, 6.02], [2.007, 7.095, 6.02], [-4.013, 5.676, 6.02], [-8.027, 5.676, 6.02], [0.0, 5.676, 6.02], [-0.035, 4.188, 7.956], [2.041, 2.904, 7.96], [-3.962, 9.954, 8.031], [-2.06, 2.816, 8.036], [-4.028, 4.279, 8.051], [-1.991, 8.497, 8.049], [1.931, 6.973, 9.979], [0.078, 0.127, 9.966], [-0.034, 5.508, 9.967], [-5.991, 7.278, 9.986], [-4.054, 5.728, 10.059], [-1.973, 7.051, 10.056], [-0.036, 4.444, 12.225], [-6.011, 8.337, 12.259], [-4.181, 4.714, 12.314], [-1.83, 8.055, 12.318], [-2.315, 1.756, 12.383], [-3.708, 10.993, 12.359], [-3.89, 8.779, 13.525], [-2.134, 3.973, 13.536], [-0.384, 6.525, 13.68], [2.076, 5.119, 13.718], [-0.078, 1.946, 13.742], [-5.633, 6.234, 13.678], [-2.993, 6.374, 14.673], [-5.002, 3.543, 14.607], [-0.213, 4.411, 15.162], [-2.388, 1.736, 15.141], [-3.645, 11.011, 15.097], [-5.76, 8.301, 15.222], [-3.287, 8.603, 16.574], [-2.633, 4.202, 16.598], [-0.769, 6.752, 16.643], [-5.287, 5.89, 16.642], [-0.048, 1.894, 16.762], [2.039, 5.109, 16.741], [-5.767, 8.191, 18.276], [-3.03, 6.402, 18.118], [-0.295, 4.445, 18.231], [-3.679, 10.945, 18.181], [-0.939, 9.181, 17.989], [1.665, 7.356, 18.218], [2.016, 5.089, 19.731], [-3.116, 8.734, 19.731], [-0.712, 6.769, 19.728], [-0.049, 1.793, 19.728], [-5.415, 5.73, 19.729], [-2.62, 4.202, 19.736], [-5.771, 8.197, 21.181], [-3.03, 6.414, 21.346], [-0.298, 4.453, 21.236], [-3.68, 10.948, 21.28], [-0.934, 9.189, 21.469], [1.666, 7.362, 21.24]]}}, {"contact_face": "(100)", "contact_strains_percent": [0.7, -5.0], "area_angstrom2": 91.1, "formula": "Ge104Hf36Rh45", "electron_barrier_eV": 0.52, "hole_barrier_eV": 0.13, "interface_energy_J_per_m2": 0.35, "k_mesh": [4, 4, 1], "largest_force_eV_per_angstrom": 0.062, "relaxation_settled": true, "thickest_mixed_layer_angstrom": 0.0, "contact_atoms": 81, "contact_atoms_over_3.6_angstrom_from_the_semiconductors": 45, "structure_from_the_learned_potential": {"lattice_angstrom": [[8.027, 5.676, 0.0], [-8.027, 5.676, 0.0], [-1.859, 3.051, 40.735]], "species": ["Hf", "Hf", "Hf", "Hf", "Hf", "Hf", "Hf", "Hf", "Hf", "Rh", "Rh", "Rh", "Rh", "Rh", "Rh", "Rh", "Rh", "Rh", "Ge", "Ge", "Ge", "Ge", "Ge", "Ge", "Ge", "Ge", "Ge", "Ge", "Ge", "Ge", "Ge", "Ge", "Ge", "Ge", "Ge", "Ge", "Ge", "Ge", "Ge", "Ge", "Ge", "Ge", "Ge", "Ge", "Ge", "Ge", "Ge", "Ge", "Ge", "Ge", "Ge", "Ge", "Ge", "Ge", "Ge", "Ge", "Ge", "Ge", "Ge", "Ge", "Ge", "Ge", "Ge", "Ge", "Ge", "Ge", "Ge", "Ge", "Ge", "Ge", "Ge", "Ge", "Ge", "Ge", "Ge", "Ge", "Ge", "Ge", "Ge", "Ge", "Ge", "Ge", "Ge", "Ge", "Ge", "Ge", "Ge", "Ge", "Ge", "Ge", "Ge", "Ge", "Ge", "Ge", "Ge", "Ge", "Ge", "Ge", "Ge", "Ge", "Ge", "Ge", "Ge", "Ge", "Ge", "Ge", "Ge", "Ge", "Ge", "Ge", "Ge", "Ge", "Ge", "Ge", "Ge", "Ge", "Ge", "Ge", "Ge", "Ge", "Ge", "Ge", "Rh", "Rh", "Rh", "Rh", "Rh", "Rh", "Rh", "Rh", "Rh", "Hf", "Hf", "Hf", "Hf", "Hf", "Hf", "Hf", "Hf", "Hf", "Rh", "Rh", "Rh", "Rh", "Rh", "Rh", "Rh", "Rh", "Rh", "Hf", "Hf", "Hf", "Hf", "Hf", "Hf", "Hf", "Hf", "Hf", "Rh", "Rh", "Rh", "Rh", "Rh", "Rh", "Rh", "Rh", "Rh", "Hf", "Hf", "Hf", "Hf", "Hf", "Hf", "Hf", "Hf", "Hf", "Rh", "Rh", "Rh", "Rh", "Rh", "Rh", "Rh", "Rh", "Rh"], "cartesian_positions_angstrom": [[-1.91, 2.394, -15.436], [0.038, 4.854, -15.432], [4.332, 5.538, -15.387], [-4.4, 4.286, -15.372], [1.89, 7.402, -15.374], [-2.564, 6.792, -15.367], [2.618, 2.963, -15.363], [-7.142, 6.163, -14.968], [-0.907, 9.298, -14.879], [-0.116, 6.826, -13.746], [-4.54, 6.398, -13.76], [0.073, 2.763, -13.736], [6.294, 6.069, -13.686], [-2.155, 4.708, -13.613], [4.526, 3.459, -13.68], [1.704, 9.489, -13.615], [4.134, 7.998, -13.501], [2.01, 4.85, -13.481], [-2.213, 7.383, -12.574], [2.255, 2.482, -12.507], [-0.038, 10.616, -12.38], [1.962, 7.29, -12.425], [4.175, 5.552, -12.418], [-4.29, 4.463, -12.24], [-0.088, 4.797, -12.213], [-1.829, 2.44, -12.192], [2.065, 1.498, -10.157], [-2.066, 6.982, -10.099], [0.028, 0.089, -10.055], [-4.086, 5.575, -10.027], [1.967, 7.032, -9.977], [4.076, 5.789, -9.968], [-1.949, 1.533, -9.913], [-0.034, 5.616, -9.916], [-2.007, 8.484, -8.102], [-0.011, 9.953, -8.074], [2.043, 2.819, -8.066], [4.042, 4.249, -8.05], [1.971, 8.523, -8.031], [-4.052, 4.242, -8.0], [0.029, 4.21, -7.962], [-2.007, 2.903, -7.945], [2.007, 7.095, -6.02], [-2.007, 7.095, -6.02], [6.02, 7.095, -6.02], [-6.02, 7.095, -6.02], [-4.013, 5.676, -6.02], [0.0, 0.0, -6.02], [0.0, 5.676, -6.02], [4.013, 5.676, -6.02], [-4.013, 4.257, -4.013], [0.0, 9.932, -4.013], [0.0, 4.257, -4.013], [4.013, 4.257, -4.013], [-2.007, 8.514, -4.013], [2.007, 2.838, -4.013], [2.007, 8.514, -4.013], [-2.007, 2.838, -4.013], [-2.007, 7.095, -2.007], [-6.02, 7.095, -2.007], [2.007, 7.095, -2.007], [6.02, 7.095, -2.007], [-8.027, 5.676, -2.007], [4.013, 5.676, -2.007], [-4.013, 5.676, -2.007], [0.0, 5.676, -2.007], [0.0, 9.932, 0.0], [4.013, 4.257, 0.0], [-4.013, 4.257, 0.0], [0.0, 4.257, 0.0], [2.007, 2.838, 0.0], [-2.007, 2.838, 0.0], [-2.007, 8.514, 0.0], [2.007, 8.514, 0.0], [-6.02, 7.095, 2.007], [6.02, 7.095, 2.007], [-2.007, 7.095, 2.007], [2.007, 7.095, 2.007], [4.013, 5.676, 2.007], [0.0, 5.676, 2.007], [-8.027, 5.676, 2.007], [-4.013, 5.676, 2.007], [4.013, 4.257, 4.013], [0.0, 4.257, 4.013], [0.0, 9.932, 4.013], [-4.013, 4.257, 4.013], [-2.007, 2.838, 4.013], [2.007, 8.514, 4.013], [2.007, 2.838, 4.013], [-2.007, 8.514, 4.013], [6.02, 7.095, 6.02], [2.007, 7.095, 6.02], [-6.02, 7.095, 6.02], [-2.007, 7.095, 6.02], [0.0, 5.676, 6.02], [-4.013, 5.676, 6.02], [4.013, 5.676, 6.02], [0.0, 0.0, 6.02], [0.004, 9.894, 7.97], [-2.015, 8.555, 7.964], [3.964, 4.213, 7.992], [2.05, 8.556, 7.991], [-3.959, 4.262, 8.047], [1.947, 2.828, 8.049], [-0.015, 4.294, 8.106], [-1.996, 2.799, 8.11], [-1.96, 7.217, 9.968], [-0.048, 11.224, 9.981], [-3.956, 5.783, 9.984], [-6.082, 6.987, 9.99], [2.107, 7.201, 10.004], [3.922, 5.557, 10.009], [5.962, 6.943, 10.088], [0.058, 5.822, 10.082], [3.56, 4.502, 12.247], [2.488, 8.264, 12.235], [-1.794, 8.163, 12.262], [-0.224, 10.267, 12.274], [-3.919, 5.512, 12.435], [1.919, 1.576, 12.444], [-2.194, 1.748, 12.534], [0.172, 5.31, 12.515], [-3.917, 8.032, 13.472], [-6.11, 4.735, 13.445], [5.636, 4.921, 13.532], [0.394, 7.847, 13.482], [-3.606, 3.353, 13.695], [1.613, 3.747, 13.691], [-1.837, 5.976, 13.702], [-0.166, 1.122, 13.727], [3.03, 6.393, 13.853], [-0.998, 3.548, 14.872], [-1.857, 8.005, 15.329], [-0.106, 10.441, 15.337], [5.275, 6.784, 15.315], [0.762, 6.004, 15.276], [3.596, 4.18, 15.38], [2.434, 8.605, 15.368], [1.788, 1.614, 15.382], [-3.778, 5.491, 15.38], [2.98, 6.404, 16.984], [-3.225, 3.278, 16.856], [-1.462, 5.715, 16.825], [5.761, 4.466, 17.101], [-0.521, 1.347, 16.901], [1.184, 3.836, 16.801], [0.308, 8.263, 17.14], [-5.929, 5.14, 17.186], [-4.061, 7.635, 17.168], [5.257, 6.74, 18.628], [-0.987, 3.57, 18.542], [0.762, 6.007, 18.66], [-0.123, 10.479, 18.751], [1.64, 1.701, 18.696], [3.432, 4.198, 18.674], [2.599, 8.591, 18.702], [-3.605, 5.434, 18.726], [-1.867, 7.915, 18.759], [3.027, 6.385, 20.276], [-3.152, 3.196, 20.32], [-1.301, 5.627, 20.489], [5.589, 4.593, 20.32], [-0.608, 1.404, 20.283], [1.222, 3.867, 20.449], [0.458, 8.182, 20.383], [-5.882, 5.12, 20.371], [-4.214, 7.727, 20.375], [5.277, 6.719, 22.172], [-1.013, 3.475, 22.185], [0.846, 6.039, 22.083], [-0.153, 10.514, 22.001], [1.625, 1.674, 22.028], [3.498, 4.244, 22.056], [2.672, 8.551, 22.048], [-3.619, 5.41, 21.994], [-1.876, 7.96, 21.962], [3.133, 6.365, 23.912], [-3.128, 3.104, 24.032], [-1.439, 5.654, 23.769], [5.777, 4.537, 23.808], [-0.61, 1.382, 24.039], [1.241, 3.85, 23.789], [0.326, 8.296, 23.54], [-5.913, 5.125, 23.497], [-4.097, 7.66, 23.558]]}, "structure_relaxed_in_r2scan": {"lattice_angstrom": [[8.027, 5.676, 0.0], [-8.027, 5.676, 0.0], [-1.854, 3.041, 40.719]], "species": ["Hf", "Hf", "Hf", "Hf", "Hf", "Hf", "Hf", "Hf", "Hf", "Rh", "Rh", "Rh", "Rh", "Rh", "Rh", "Rh", "Rh", "Rh", "Ge", "Ge", "Ge", "Ge", "Ge", "Ge", "Ge", "Ge", "Ge", "Ge", "Ge", "Ge", "Ge", "Ge", "Ge", "Ge", "Ge", "Ge", "Ge", "Ge", "Ge", "Ge", "Ge", "Ge", "Ge", "Ge", "Ge", "Ge", "Ge", "Ge", "Ge", "Ge", "Ge", "Ge", "Ge", "Ge", "Ge", "Ge", "Ge", "Ge", "Ge", "Ge", "Ge", "Ge", "Ge", "Ge", "Ge", "Ge", "Ge", "Ge", "Ge", "Ge", "Ge", "Ge", "Ge", "Ge", "Ge", "Ge", "Ge", "Ge", "Ge", "Ge", "Ge", "Ge", "Ge", "Ge", "Ge", "Ge", "Ge", "Ge", "Ge", "Ge", "Ge", "Ge", "Ge", "Ge", "Ge", "Ge", "Ge", "Ge", "Ge", "Ge", "Ge", "Ge", "Ge", "Ge", "Ge", "Ge", "Ge", "Ge", "Ge", "Ge", "Ge", "Ge", "Ge", "Ge", "Ge", "Ge", "Ge", "Ge", "Ge", "Ge", "Ge", "Ge", "Rh", "Rh", "Rh", "Rh", "Rh", "Rh", "Rh", "Rh", "Rh", "Hf", "Hf", "Hf", "Hf", "Hf", "Hf", "Hf", "Hf", "Hf", "Rh", "Rh", "Rh", "Rh", "Rh", "Rh", "Rh", "Rh", "Rh", "Hf", "Hf", "Hf", "Hf", "Hf", "Hf", "Hf", "Hf", "Hf", "Rh", "Rh", "Rh", "Rh", "Rh", "Rh", "Rh", "Rh", "Rh", "Hf", "Hf", "Hf", "Hf", "Hf", "Hf", "Hf", "Hf", "Hf", "Rh", "Rh", "Rh", "Rh", "Rh", "Rh", "Rh", "Rh", "Rh"], "cartesian_positions_angstrom": [[-1.894, 2.371, -15.436], [0.059, 4.836, -15.436], [4.33, 5.548, -15.363], [-4.404, 4.289, -15.38], [1.839, 7.422, -15.36], [-2.544, 6.79, -15.359], [2.647, 2.965, -15.315], [-7.126, 6.153, -14.954], [-0.91, 9.299, -14.795], [-0.156, 6.756, -13.726], [-4.473, 6.399, -13.696], [0.111, 2.734, -13.733], [6.295, 6.052, -13.642], [-2.151, 4.617, -13.68], [4.525, 3.479, -13.608], [1.735, 9.551, -13.575], [4.107, 7.959, -13.514], [1.996, 4.846, -13.422], [-2.273, 7.304, -12.559], [2.3, 2.509, -12.467], [-0.022, 10.623, -12.334], [1.92, 7.323, -12.422], [4.155, 5.58, -12.393], [-4.26, 4.416, -12.213], [-0.113, 4.742, -12.19], [-1.842, 2.452, -12.193], [2.08, 1.495, -10.141], [-2.065, 6.966, -10.078], [0.032, 0.106, -10.013], [-4.077, 5.548, -10.015], [1.958, 7.03, -9.972], [4.08, 5.814, -9.947], [-1.945, 1.554, -9.905], [-0.036, 5.604, -9.902], [-2.009, 8.491, -8.097], [-0.008, 9.948, -8.057], [2.046, 2.828, -8.054], [4.043, 4.254, -8.046], [1.969, 8.521, -8.025], [-4.055, 4.234, -7.977], [0.026, 4.205, -7.947], [-2.011, 2.907, -7.93], [2.007, 7.095, -6.02], [-2.007, 7.095, -6.02], [6.02, 7.095, -6.02], [-6.02, 7.095, -6.02], [-4.013, 5.676, -6.02], [0.0, 0.0, -6.02], [0.0, 5.676, -6.02], [4.013, 5.676, -6.02], [-4.013, 4.257, -4.013], [0.0, 9.932, -4.013], [0.0, 4.257, -4.013], [4.013, 4.257, -4.013], [-2.007, 8.514, -4.013], [2.007, 2.838, -4.013], [2.007, 8.514, -4.013], [-2.007, 2.838, -4.013], [-2.007, 7.095, -2.007], [-6.02, 7.095, -2.007], [2.007, 7.095, -2.007], [6.02, 7.095, -2.007], [-8.027, 5.676, -2.007], [4.013, 5.676, -2.007], [-4.013, 5.676, -2.007], [0.0, 5.676, -2.007], [0.0, 9.932, 0.0], [4.013, 4.257, 0.0], [-4.013, 4.257, 0.0], [0.0, 4.257, 0.0], [2.007, 2.838, 0.0], [-2.007, 2.838, 0.0], [-2.007, 8.514, 0.0], [2.007, 8.514, 0.0], [-6.02, 7.095, 2.007], [6.02, 7.095, 2.007], [-2.007, 7.095, 2.007], [2.007, 7.095, 2.007], [4.013, 5.676, 2.007], [0.0, 5.676, 2.007], [-8.027, 5.676, 2.007], [-4.013, 5.676, 2.007], [4.013, 4.257, 4.013], [0.0, 4.257, 4.013], [0.0, 9.932, 4.013], [-4.013, 4.257, 4.013], [-2.007, 2.838, 4.013], [2.007, 8.514, 4.013], [2.007, 2.838, 4.013], [-2.007, 8.514, 4.013], [6.02, 7.095, 6.02], [2.007, 7.095, 6.02], [-6.02, 7.095, 6.02], [-2.007, 7.095, 6.02], [0.0, 5.676, 6.02], [-4.013, 5.676, 6.02], [4.013, 5.676, 6.02], [0.0, 0.0, 6.02], [-0.0, 9.9, 7.966], [-2.01, 8.549, 7.962], [3.97, 4.204, 7.97], [2.046, 8.567, 7.97], [-3.963, 4.264, 8.04], [1.953, 2.83, 8.042], [-0.009, 4.289, 8.094], [-1.999, 2.807, 8.097], [-1.97, 7.222, 9.975], [-0.041, 11.222, 9.984], [-3.958, 5.781, 9.975], [-6.082, 6.988, 9.98], [2.101, 7.219, 9.985], [3.921, 5.554, 9.984], [5.964, 6.942, 10.068], [0.054, 5.831, 10.058], [3.549, 4.48, 12.2], [2.487, 8.288, 12.207], [-1.802, 8.212, 12.256], [-0.216, 10.231, 12.268], [-3.927, 5.503, 12.43], [1.912, 1.592, 12.437], [-2.265, 1.654, 12.518], [0.244, 5.412, 12.499], [-3.922, 8.02, 13.476], [-6.116, 4.744, 13.478], [5.607, 4.932, 13.47], [0.411, 7.83, 13.443], [-3.626, 3.327, 13.662], [1.637, 3.779, 13.646], [-1.832, 5.983, 13.684], [-0.177, 1.1, 13.714], [3.028, 6.388, 13.842], [-0.997, 3.55, 14.786], [-1.866, 8.003, 15.336], [-0.118, 10.44, 15.358], [5.273, 6.776, 15.305], [0.758, 6.002, 15.275], [3.587, 4.184, 15.36], [2.437, 8.584, 15.356], [1.76, 1.63, 15.364], [-3.762, 5.469, 15.365], [2.995, 6.391, 16.978], [-3.228, 3.248, 16.896], [-1.457, 5.694, 16.794], [5.721, 4.484, 17.093], [-0.553, 1.377, 16.892], [1.178, 3.853, 16.815], [0.327, 8.269, 17.108], [-5.899, 5.137, 17.133], [-4.069, 7.617, 17.122], [5.258, 6.718, 18.654], [-0.979, 3.578, 18.542], [0.745, 6.018, 18.678], [-0.105, 10.497, 18.719], [1.662, 1.709, 18.679], [3.436, 4.192, 18.688], [2.582, 8.587, 18.697], [-3.594, 5.437, 18.729], [-1.871, 7.905, 18.751], [3.011, 6.397, 20.242], [-3.19, 3.205, 20.258], [-1.32, 5.637, 20.536], [5.719, 4.513, 20.38], [-0.569, 1.379, 20.26], [1.229, 3.868, 20.41], [0.341, 8.26, 20.402], [-5.88, 5.111, 20.363], [-4.168, 7.735, 20.378], [5.259, 6.729, 22.178], [-1.009, 3.448, 22.183], [0.86, 6.038, 22.084], [-0.133, 10.558, 22.007], [1.649, 1.702, 22.014], [3.487, 4.261, 22.039], [2.671, 8.535, 22.053], [-3.62, 5.35, 22.008], [-1.892, 7.918, 21.984], [3.157, 6.362, 23.998], [-3.114, 3.077, 24.045], [-1.397, 5.629, 23.774], [5.76, 4.462, 23.706], [-0.608, 1.363, 24.02], [1.25, 3.866, 23.805], [0.343, 8.324, 23.556], [-5.915, 5.146, 23.519], [-4.111, 7.642, 23.596]]}}, {"contact_face": "(111)", "contact_strains_percent": [0.7, -1.3], "area_angstrom2": 91.1, "formula": "Ge114Hf31Rh36", "electron_barrier_eV": 0.53, "hole_barrier_eV": 0.12, "interface_energy_J_per_m2": 0.37, "k_mesh": [4, 2, 1], "largest_force_eV_per_angstrom": 0.046, "relaxation_settled": true, "thickest_mixed_layer_angstrom": 1.3, "contact_atoms": 67, "contact_atoms_over_3.6_angstrom_from_the_semiconductors": 37, "structure_from_the_learned_potential": {"lattice_angstrom": [[-8.027, 0.0, 0.0], [-4.013, -11.351, 0.0], [-2.73, -3.865, 40.878]], "species": ["Hf", "Hf", "Hf", "Hf", "Hf", "Rh", "Rh", "Rh", "Rh", "Rh", "Hf", "Hf", "Hf", "Hf", "Hf", "Rh", "Rh", "Rh", "Rh", "Rh", "Ge", "Ge", "Ge", "Hf", "Ge", "Ge", "Ge", "Rh", "Ge", "Ge", "Ge", "Ge", "Ge", "Ge", "Ge", "Ge", "Ge", "Ge", "Ge", "Ge", "Ge", "Ge", "Ge", "Ge", "Ge", "Ge", "Ge", "Ge", "Ge", "Ge", "Ge", "Ge", "Ge", "Ge", "Ge", "Ge", "Ge", "Ge", "Ge", "Ge", "Ge", "Ge", "Ge", "Ge", "Ge", "Ge", "Ge", "Ge", "Ge", "Ge", "Ge", "Ge", "Ge", "Ge", "Ge", "Ge", "Ge", "Ge", "Ge", "Ge", "Ge", "Ge", "Ge", "Ge", "Ge", "Ge", "Ge", "Ge", "Ge", "Ge", "Ge", "Ge", "Ge", "Ge", "Ge", "Ge", "Ge", "Ge", "Ge", "Ge", "Ge", "Ge", "Ge", "Ge", "Ge", "Ge", "Ge", "Ge", "Ge", "Ge", "Ge", "Ge", "Ge", "Ge", "Ge", "Ge", "Ge", "Ge", "Ge", "Ge", "Ge", "Ge", "Ge", "Ge", "Ge", "Ge", "Ge", "Ge", "Ge", "Ge", "Ge", "Ge", "Ge", "Ge", "Ge", "Ge", "Rh", "Rh", "Rh", "Rh", "Rh", "Hf", "Hf", "Hf", "Hf", "Hf", "Rh", "Rh", "Rh", "Rh", "Rh", "Hf", "Hf", "Hf", "Hf", "Hf", "Rh", "Rh", "Rh", "Rh", "Rh", "Hf", "Hf", "Hf", "Hf", "Hf", "Rh", "Rh", "Rh", "Rh", "Rh", "Hf", "Hf", "Hf", "Hf", "Hf", "Rh", "Rh", "Rh", "Rh", "Rh"], "cartesian_positions_angstrom": [[-8.425, -8.699, -18.582], [-4.476, -1.978, -18.711], [-4.481, -11.06, -18.612], [-4.363, -6.555, -18.509], [-8.483, -4.174, -18.342], [-9.784, -11.107, -17.929], [-5.735, -8.818, -17.74], [-1.958, -1.813, -17.802], [-5.747, -4.132, -17.682], [-9.706, -6.501, -17.408], [-10.98, -9.081, -16.562], [-3.149, -4.365, -16.45], [-6.864, -6.323, -16.422], [-7.374, -11.004, -16.553], [-7.076, -1.804, -16.468], [-4.445, -2.079, -16.063], [-8.183, -8.495, -15.974], [-4.257, -6.95, -15.919], [-4.842, -11.055, -15.894], [-8.178, -4.19, -15.714], [-1.887, -2.028, -15.329], [-5.858, -8.786, -15.105], [-5.956, -3.715, -14.555], [-9.781, -6.828, -14.492], [-4.967, -0.684, -14.141], [-9.295, -9.635, -14.146], [-4.194, -5.413, -13.991], [-3.704, -9.08, -13.956], [-7.47, -0.183, -13.907], [-1.791, -4.176, -13.819], [-5.979, -8.531, -12.347], [-7.952, -6.907, -12.363], [-4.031, -7.026, -12.1], [-6.103, -3.004, -12.043], [-9.95, -8.484, -12.018], [-4.172, -1.494, -11.964], [-2.044, -2.722, -11.903], [-7.992, -1.449, -11.895], [-6.009, -9.854, -10.188], [-8.03, -5.758, -10.133], [-8.015, -11.306, -10.066], [-6.035, -4.36, -10.026], [-3.977, -5.685, -10.002], [-10.033, -9.912, -10.013], [-1.973, -4.268, -9.999], [-4.029, -11.306, -9.994], [-6.031, -8.536, -8.075], [-6.015, -2.854, -8.058], [-8.023, -7.089, -8.056], [-4.012, -1.398, -8.05], [-4.02, -7.113, -8.019], [-8.019, -1.411, -8.017], [-2.002, -2.831, -8.015], [-10.026, -8.498, -8.01], [-10.033, -9.932, -6.02], [-6.02, -9.932, -6.02], [-6.02, -4.257, -6.02], [-2.007, -4.257, -6.02], [-8.027, -5.676, -6.02], [-4.013, -5.676, -6.02], [-8.027, -11.351, -6.02], [-4.013, -11.351, -6.02], [-8.027, -7.095, -4.013], [-4.013, -7.095, -4.013], [-4.013, -1.419, -4.013], [-8.027, -1.419, -4.013], [-6.02, -2.838, -4.013], [-2.007, -2.838, -4.013], [-6.02, -8.514, -4.013], [-10.033, -8.514, -4.013], [-6.02, -4.257, -2.007], [-2.007, -4.257, -2.007], [-6.02, -9.932, -2.007], [-10.033, -9.932, -2.007], [-8.027, -11.351, -2.007], [-4.013, -11.351, -2.007], [-4.013, -5.676, -2.007], [-8.027, -5.676, -2.007], [-4.013, -1.419, 0.0], [-8.027, -1.419, 0.0], [-4.013, -7.095, 0.0], [-8.027, -7.095, 0.0], [-6.02, -8.514, 0.0], [-10.033, -8.514, 0.0], [-2.007, -2.838, 0.0], [-6.02, -2.838, 0.0], [-6.02, -9.932, 2.007], [-10.033, -9.932, 2.007], [-2.007, -4.257, 2.007], [-6.02, -4.257, 2.007], [-4.013, -5.676, 2.007], [-8.027, -5.676, 2.007], [-4.013, -11.351, 2.007], [-8.027, -11.351, 2.007], [-4.013, -7.095, 4.013], [-8.027, -7.095, 4.013], [-8.027, -1.419, 4.013], [-4.013, -1.419, 4.013], [-2.007, -2.838, 4.013], [-6.02, -2.838, 4.013], [-10.033, -8.514, 4.013], [-6.02, -8.514, 4.013], [-2.007, -4.257, 6.02], [-6.02, -4.257, 6.02], [-10.033, -9.932, 6.02], [-6.02, -9.932, 6.02], [-4.013, -11.351, 6.02], [-8.027, -11.351, 6.02], [-8.027, -5.676, 6.02], [-4.013, -5.676, 6.02], [-6.014, -8.453, 7.951], [-8.024, -7.084, 8.01], [-2.007, -2.853, 8.029], [-8.02, -1.43, 8.076], [-4.029, -1.468, 8.001], [-10.041, -8.523, 8.038], [-4.011, -7.057, 8.058], [-6.019, -2.894, 8.122], [-2.005, -4.336, 9.988], [-6.077, -9.882, 9.884], [-7.918, -5.587, 9.95], [-10.038, -10.04, 9.998], [-0.099, 0.019, 10.095], [-4.067, -5.708, 10.141], [-3.972, -0.053, 9.978], [-5.974, -4.109, 10.328], [-9.989, -8.416, 11.841], [-7.908, -6.949, 11.953], [-1.772, -3.089, 12.063], [-4.198, -7.245, 12.142], [-6.152, -8.766, 12.067], [-0.732, -0.75, 12.416], [-3.355, -1.045, 12.171], [-5.974, -3.467, 12.988], [-9.925, -5.576, 13.433], [-9.59, -10.373, 13.435], [-3.567, -3.425, 13.758], [-7.206, -5.527, 14.0], [-6.732, -10.44, 13.809], [-6.962, -1.122, 14.111], [-2.896, -8.07, 14.249], [-8.497, -3.298, 14.48], [-4.55, -5.795, 14.514], [-8.228, -8.095, 14.51], [-4.336, -10.232, 14.702], [-4.38, -1.196, 14.699], [-5.687, -8.064, 15.828], [-1.682, -1.188, 15.785], [-5.834, -3.435, 15.731], [-9.684, -5.918, 15.923], [-9.824, -10.258, 16.01], [-3.062, -3.581, 16.44], [-7.109, -5.773, 16.582], [-7.085, -10.299, 16.581], [-7.104, -1.203, 16.722], [-3.075, -8.006, 16.835], [-8.332, -8.095, 17.539], [-4.447, -5.691, 17.414], [-8.484, -3.514, 17.433], [-4.364, -1.248, 17.474], [-4.44, -10.301, 17.653], [-1.798, -1.266, 18.487], [-9.783, -10.318, 18.677], [-5.793, -8.048, 18.592], [-9.772, -5.83, 18.604], [-5.751, -3.481, 18.459], [-7.069, -10.347, 19.374], [-3.161, -8.154, 19.752], [-7.063, -5.705, 19.313], [-3.137, -3.545, 19.323], [-7.241, -1.283, 19.524], [-8.507, -3.551, 20.319], [-4.475, -1.236, 20.395], [-4.484, -10.341, 20.533], [-8.496, -8.13, 20.489], [-4.474, -5.819, 20.362], [-1.843, -1.308, 21.363], [-9.824, -10.269, 21.692], [-5.792, -8.174, 21.627], [-9.977, -5.882, 21.515], [-5.842, -3.475, 21.335]]}, "structure_relaxed_in_r2scan": {"lattice_angstrom": [[-8.027, 0.0, 0.0], [-4.013, -11.351, 0.0], [-2.828, -4.008, 40.824]], "species": ["Hf", "Hf", "Hf", "Hf", "Hf", "Rh", "Rh", "Rh", "Rh", "Rh", "Hf", "Hf", "Hf", "Hf", "Hf", "Rh", "Rh", "Rh", "Rh", "Rh", "Ge", "Ge", "Ge", "Hf", "Ge", "Ge", "Ge", "Rh", "Ge", "Ge", "Ge", "Ge", "Ge", "Ge", "Ge", "Ge", "Ge", "Ge", "Ge", "Ge", "Ge", "Ge", "Ge", "Ge", "Ge", "Ge", "Ge", "Ge", "Ge", "Ge", "Ge", "Ge", "Ge", "Ge", "Ge", "Ge", "Ge", "Ge", "Ge", "Ge", "Ge", "Ge", "Ge", "Ge", "Ge", "Ge", "Ge", "Ge", "Ge", "Ge", "Ge", "Ge", "Ge", "Ge", "Ge", "Ge", "Ge", "Ge", "Ge", "Ge", "Ge", "Ge", "Ge", "Ge", "Ge", "Ge", "Ge", "Ge", "Ge", "Ge", "Ge", "Ge", "Ge", "Ge", "Ge", "Ge", "Ge", "Ge", "Ge", "Ge", "Ge", "Ge", "Ge", "Ge", "Ge", "Ge", "Ge", "Ge", "Ge", "Ge", "Ge", "Ge", "Ge", "Ge", "Ge", "Ge", "Ge", "Ge", "Ge", "Ge", "Ge", "Ge", "Ge", "Ge", "Ge", "Ge", "Ge", "Ge", "Ge", "Ge", "Ge", "Ge", "Ge", "Ge", "Ge", "Ge", "Rh", "Rh", "Rh", "Rh", "Rh", "Hf", "Hf", "Hf", "Hf", "Hf", "Rh", "Rh", "Rh", "Rh", "Rh", "Hf", "Hf", "Hf", "Hf", "Hf", "Rh", "Rh", "Rh", "Rh", "Rh", "Hf", "Hf", "Hf", "Hf", "Hf", "Rh", "Rh", "Rh", "Rh", "Rh", "Hf", "Hf", "Hf", "Hf", "Hf", "Rh", "Rh", "Rh", "Rh", "Rh"], "cartesian_positions_angstrom": [[-8.42, -8.671, -18.569], [-4.443, -1.889, -18.767], [-4.436, -11.021, -18.58], [-4.385, -6.486, -18.466], [-8.494, -4.149, -18.296], [-9.771, -11.002, -17.912], [-5.803, -8.778, -17.703], [-1.94, -1.784, -17.739], [-5.722, -4.164, -17.653], [-9.732, -6.487, -17.423], [-11.05, -9.012, -16.546], [-3.163, -4.338, -16.405], [-6.922, -6.323, -16.423], [-7.391, -10.98, -16.513], [-7.084, -1.738, -16.421], [-4.472, -2.072, -16.096], [-8.264, -8.508, -15.962], [-4.364, -6.871, -15.866], [-4.848, -11.013, -15.879], [-8.124, -4.13, -15.69], [-1.97, -1.951, -15.249], [-5.941, -8.782, -15.073], [-5.913, -3.698, -14.548], [-9.806, -6.818, -14.488], [-5.002, -0.701, -14.127], [-9.354, -9.652, -14.11], [-4.151, -5.352, -13.911], [-3.787, -9.077, -13.936], [-7.53, -0.17, -13.878], [-1.751, -4.15, -13.829], [-6.027, -8.524, -12.313], [-7.984, -6.87, -12.342], [-4.074, -7.001, -12.063], [-6.091, -3.01, -12.03], [-9.965, -8.483, -12.004], [-4.173, -1.499, -11.961], [-2.047, -2.74, -11.897], [-7.994, -1.469, -11.875], [-6.016, -9.854, -10.164], [-8.042, -5.757, -10.102], [-8.018, -11.309, -10.065], [-6.035, -4.374, -10.016], [-3.964, -5.688, -9.968], [-10.041, -9.928, -9.998], [-1.975, -4.264, -9.979], [-4.037, -11.306, -9.989], [-6.036, -8.532, -8.062], [-6.016, -2.849, -8.057], [-8.027, -7.096, -8.04], [-4.013, -1.401, -8.051], [-4.02, -7.125, -8.001], [-8.02, -1.409, -8.014], [-2.002, -2.823, -8.004], [-10.027, -8.503, -8.006], [-10.033, -9.932, -6.02], [-6.02, -9.932, -6.02], [-6.02, -4.257, -6.02], [-2.007, -4.257, -6.02], [-8.027, -5.676, -6.02], [-4.013, -5.676, -6.02], [-8.027, -11.351, -6.02], [-4.013, -11.351, -6.02], [-8.027, -7.095, -4.013], [-4.013, -7.095, -4.013], [-4.013, -1.419, -4.013], [-8.027, -1.419, -4.013], [-6.02, -2.838, -4.013], [-2.007, -2.838, -4.013], [-6.02, -8.514, -4.013], [-10.033, -8.514, -4.013], [-6.02, -4.257, -2.007], [-2.007, -4.257, -2.007], [-6.02, -9.932, -2.007], [-10.033, -9.932, -2.007], [-8.027, -11.351, -2.007], [-4.013, -11.351, -2.007], [-4.013, -5.676, -2.007], [-8.027, -5.676, -2.007], [-4.013, -1.419, 0.0], [-8.027, -1.419, 0.0], [-4.013, -7.095, 0.0], [-8.027, -7.095, 0.0], [-6.02, -8.514, 0.0], [-10.033, -8.514, 0.0], [-2.007, -2.838, 0.0], [-6.02, -2.838, 0.0], [-6.02, -9.932, 2.007], [-10.033, -9.932, 2.007], [-2.007, -4.257, 2.007], [-6.02, -4.257, 2.007], [-4.013, -5.676, 2.007], [-8.027, -5.676, 2.007], [-4.013, -11.351, 2.007], [-8.027, -11.351, 2.007], [-4.013, -7.095, 4.013], [-8.027, -7.095, 4.013], [-8.027, -1.419, 4.013], [-4.013, -1.419, 4.013], [-2.007, -2.838, 4.013], [-6.02, -2.838, 4.013], [-10.033, -8.514, 4.013], [-6.02, -8.514, 4.013], [-2.007, -4.257, 6.02], [-6.02, -4.257, 6.02], [-10.033, -9.932, 6.02], [-6.02, -9.932, 6.02], [-4.013, -11.351, 6.02], [-8.027, -11.351, 6.02], [-8.027, -5.676, 6.02], [-4.013, -5.676, 6.02], [-6.013, -8.465, 7.951], [-8.019, -7.096, 7.999], [-1.998, -2.851, 8.023], [-8.017, -1.417, 8.085], [-4.028, -1.475, 7.971], [-10.047, -8.516, 8.045], [-4.015, -7.053, 8.08], [-6.016, -2.87, 8.085], [-1.955, -4.353, 9.977], [-6.111, -9.923, 9.857], [-7.851, -5.574, 9.91], [-10.046, -10.004, 10.037], [-0.111, 0.027, 10.114], [-4.047, -5.681, 10.168], [-4.028, -0.076, 9.942], [-5.941, -4.051, 10.284], [-9.812, -8.303, 11.834], [-7.706, -6.867, 11.945], [-1.781, -3.052, 12.012], [-4.097, -7.334, 12.104], [-6.106, -8.808, 12.014], [-0.85, -0.649, 12.45], [-3.465, -1.179, 12.068], [-6.085, -3.387, 12.892], [-10.114, -5.264, 13.722], [-9.447, -10.234, 13.448], [-3.725, -3.354, 13.578], [-7.411, -5.339, 13.94], [-6.767, -10.607, 13.633], [-6.964, -0.783, 14.089], [-2.711, -7.927, 14.246], [-8.485, -2.999, 14.392], [-4.749, -5.851, 14.433], [-7.976, -7.994, 14.455], [-4.407, -9.953, 14.621], [-4.385, -1.134, 14.701], [-5.622, -7.954, 16.072], [-1.649, -1.054, 15.75], [-5.899, -3.354, 15.663], [-9.609, -5.873, 15.999], [-9.762, -10.095, 15.97], [-3.036, -3.541, 16.296], [-7.055, -5.687, 16.55], [-7.087, -10.187, 16.549], [-7.111, -1.061, 16.65], [-3.067, -7.91, 16.878], [-8.325, -7.998, 17.644], [-4.32, -5.562, 17.455], [-8.45, -3.391, 17.431], [-4.443, -1.111, 17.481], [-4.42, -10.248, 17.724], [-1.803, -1.199, 18.392], [-9.802, -10.27, 18.638], [-5.836, -7.986, 18.706], [-9.74, -5.75, 18.628], [-5.712, -3.416, 18.374], [-7.133, -10.33, 19.412], [-3.284, -8.242, 19.821], [-7.008, -5.554, 19.236], [-3.05, -3.386, 19.129], [-7.183, -1.252, 19.51], [-8.54, -3.524, 20.272], [-4.489, -1.31, 20.365], [-4.569, -10.412, 20.523], [-8.608, -8.107, 20.489], [-4.452, -5.815, 20.325], [-1.934, -1.345, 21.331], [-9.866, -10.431, 21.514], [-5.924, -8.294, 21.627], [-10.074, -6.03, 21.602], [-5.855, -3.543, 21.278]]}}], "notes_on_the_results": {"notes": ["at electron barriers under 0.28 eV the Fermi level is inside r²SCAN's own conduction band, whose electrons may hold the barrier up", "at hole barriers under 0.02 eV the Fermi level is inside r²SCAN's own valence band, whose holes may hold the barrier up", "the search could add or remove atoms at the chemical potentials given, as if from a reservoir, and the interface energy includes what that gained; had the two crystals been their only source, with pure elements left over, the same cells would give 0.69 J/m², or less if those elements reacted in turn"]}, "run_times": ["structure search with the learned potential PET-MAD, 5 runs (86 to 185 atoms): 329 to 624 s each on 16 vCPUs (AMD EPYC, Intel Xeon).", "r²SCAN relaxation in our DFT code, 2 runs (86 to 132 atoms): 262 to 386 s each on 16 vCPUs (AMD EPYC, Intel Xeon).", "r²SCAN single point in our DFT code (86 atoms): 1,282 s on 16 vCPUs (Intel Xeon).", "r²SCAN single point in our DFT code (132 atoms): 288 s on 16 vCPUs (Intel Xeon).", "r²SCAN relaxation in our DFT code, 2 runs (181 to 185 atoms): 367 to 1,029 s each on 60 vCPUs (AMD EPYC, Intel Xeon).", "r²SCAN single point in our DFT code, 2 runs (181 to 185 atoms): 229 to 279 s each on 60 vCPUs (AMD EPYC)."]}